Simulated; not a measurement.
{"formula": "Cd3ZnSe4", "space_group": "P-43m", "property": "point defect", "of": {"defect": "F on Se's site"}, "method": {"name": "HSE06 supercell at one k-point, with the atoms held where r²SCAN+rVV10 left them after a search in PBEsol, and corrected for its size", "program": "VASP 6.6.1, with our DFT code for the band gap and the permittivities, and pydefect 0.10.1 for the correction", "known_error": "Twenty donors' levels were 0.13 eV from measured ones on average, but the eight deeper than 0.1 eV were 0.3 off and the worst 1.2."}, "notes": ["Charges from +1 to −3 were calculated, in a supercell of 48 atoms whose images lie 10.4 Å apart. There, at one mean-value k-point, away from Γ, VASP relaxed 19 defect structures with PBEsol, and then, with r²SCAN+rVV10, the best at each charge that the defect held. A relaxation stops, often at its first step in the second functional, once it is predicted to gain under 4 meV more in the first or 8 meV in the second, and that gain is counted. One that runs out of steps may have up to 50 meV left. The size correction (after Kumagai and Oba) uses a static permittivity of 9.8.", "Only the nearest neighbours are listed, so longer bonds may be left out.", "A shallow level's depth isn't the hybrid's own, since the model takes its mass and permittivity from the study in r²SCAN.", "The remaining notes are on the crystal's structure and ground state.", "The gap in r²SCAN+rVV10 is typically 20 to 30% too narrow, by our tests."], "structure": {"cell": {"a": 5.984}, "sites": [["Cd", "3c", 0, 0.5, 0.5], ["Zn", "1a", 0, 0, 0], ["Se", "4e", 0.2376, 0.2376, 0.2376]], "relaxed_in": "r²SCAN+rVV10", "starting_structure": "a calculated one from the Materials Project"}, "values": {"host_band_gap_eV": 1.7, "stable_charges": [1, 0], "transition_levels": [{"charges": "+1/0", "above_valence_band_eV": 1.68, "below_conduction_band_eV": 0.02, "kind": "shallow donor"}]}, "ground_state": {"method": "r²SCAN+rVV10", "program": "our DFT code", "energy_above_hull_meV_per_atom": 9, "magnetic_order": "none"}, "notes_on_the_results": {"notes": ["VASP then ran HSE06 on three of the defect's structures and on the perfect cell, with the atoms held. Those are the states that were stable in r²SCAN or might become so, and the hybrid hasn't tested any other charge. The valence-band top is the perfect cell's highest level, moved by r²SCAN's step from its k-point to the true top, and the gap of 1.7 eV is HSE06's by our DFT code.", "As the Fermi level rises through the gap, the defect's charge goes from +1 to 0. (+1/0) is shallow: no deeper state of its electron was found, and a hydrogen-like model with a calculated band mass of 0.12 free-electron masses binds it by roughly 0.016 eV. No negative state was found to be stable in the gap (though the crossing (+1/−1) lies only 0.04 eV inside the conduction band).", "Counting from the valence-band top, the study from r²SCAN+rVV10's energies, in the same gap, has (+1/−1) at 1.48 eV.", "At a charge of +1, it has 1 Zn at 2.02 Å and 2 Cd at 2.52 Å, where Se had 1 Zn at 2.46 Å and 3 Cd at 2.64 Å (of which 1 Cd is now 3.57 Å away), and lies 0.5 Å off the site."]}, "run_times": {"this_property": ["Our DFT code, r²SCAN single point, 2 runs (8 atoms): 8 s (54 k-points) and 8 s (256 k-points) on 4 vCPUs (AMD EPYC).", "Our DFT code, r²SCAN single point with band energies, 3 runs (8 atoms): from 5 s (5×5×5 k-mesh, bands at 4 k-points) to 9 s (54 k-points, bands at 19 k-points) on 4 vCPUs (AMD EPYC), summing to 21 s.", "Our DFT code, HSE06 single point (8 atoms, 5×5×5 k-mesh): 32 s on 16 vCPUs (AMD EPYC).", "Our DFT code, r²SCAN DFPT Γ-point phonons, permittivity and Born charges with their ground state (8 atoms, 108 k-points, 500-point k-mesh for the density and further k-points of its own for the field's response): 44 s on 16 vCPUs (AMD EPYC).", "pydefect, finite-size charge corrections, 22 runs: 2 to 4 s each on 4 vCPUs, summing to 53 s.", "Its runs, timed or not, include those on the perfect crystal, and the semilocal search for the defect's structures."]}}